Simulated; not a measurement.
{"formula": "Sr4Pd3Ag", "space_group": "Pmm2", "property": "Bader charges", "method": {"name": "r²SCAN, with Bader's analysis of the density", "program": "our DFT code", "known_error": "In our tests on over 100 crystals, our DFT code's and VASP's mean charges of an element differed by 0.01 e in the median, and by about 0.3 e at most, in perchlorates, where our DFT code's match a calculation with all the electrons."}, "notes": ["A Bader charge is not an oxidation state: in a salt it's usually smaller, and in an alloy it also counts how the atoms share the space.", "Our own script averages the atoms' charges, and gives any maximum of the density on a bond between two like atoms of a non-metal or metalloid to those atoms.", "Electrons between the atoms, as in an electride, count as an atom's unless the density has a maximum there."], "values": {"mean_charges_e": {"Sr": 1.3, "Pd": -1.38, "Ag": -1.08}, "mean_basin_volumes_Å3": {"Sr": 21.4, "Pd": 35.0, "Ag": 34.8}}, "structure": {"cell": {"a": 4.272, "b": 4.585, "c": 11.514}, "sites": [["Sr", "1a", 0, 0, 0], ["Sr", "1b", 0, 0.5, 0.2912], ["Sr", "1c", 0.5, 0, 0.5072], ["Sr", "1d", 0.5, 0.5, 0.772], ["Pd", "1a", 0, 0, 0.7148], ["Pd", "1b", 0, 0.5, 0.5699], ["Pd", "1c", 0.5, 0, 0.2142], ["Ag", "1d", 0.5, 0.5, 0.0758]], "relaxed_in": "r²SCAN", "starting_structure": "a calculated one from the Alexandria database"}, "ground_state": {"method": "r²SCAN", "program": "our DFT code", "energy_above_hull_meV_per_atom": 0, "magnetic_order": "none"}, "run_times": {"this_property": ["Our DFT code, r²SCAN single point with Bader charges (8 atoms, 384 k-points): 39 s on 4 vCPUs (AMD EPYC)."]}}